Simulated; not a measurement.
{"formula": "Sr2Zn2O2TeS", "space_group": "P3m1", "property": "lattice thermal conductivity", "of": {"temperature_K": 600}, "method": {"name": "the phonons' Boltzmann equation with three-phonon, four-phonon and isotope scattering, and wave-like tunnelling between branches, on forces from r²SCAN", "program": "The DFT code, phono3py 4.13 and FourPhonon 1.3, with our own scripts for the force constants", "known_error": "In our tests near 300 K, some in PBEsol, crystals that were too anharmonic for this method or had imaginary modes came out at 0.3 to 4 times the measured value."}, "notes": ["Te and S are ordered here on sites with like surroundings, over which a real sample may mix them at random. The conductivity is the ordered model's. Scattering by disorder is left out, so the disordered alloy's may be several times lower, above all where it mixes unlike masses.", "An element's sites are numbered in the order in which the structure lists them.", "Wavevectors q are in the reciprocal axes of the conventional cell.", "The values leave out spin–orbit coupling.", "The remaining notes are on the crystal's structure and ground state.", "The gap of an oxide of Zn, Cd, In or tetravalent Sn in r²SCAN is often half the real one.", "With spin–orbit coupling a gap in r²SCAN is usually too narrow, so it needn't be nearer the real one than the gap without."], "caution": "Some of these results are doubtful; see the notes after them.", "structure": {"cell": {"a": 4.063, "c": 11.906}, "sites": [["Sr", "1a", 0, 0, 0], ["Sr", "1b", "1/3", "2/3", 0.4688], ["Zn", "1c", "2/3", "1/3", 0.2556], ["Zn", "1c", "2/3", "1/3", 0.7865], ["O", "1c", "2/3", "1/3", 0.4139], ["O", "1c", "2/3", "1/3", 0.9453], ["Te", "1a", 0, 0, 0.6895], ["S", "1b", "1/3", "2/3", 0.1912]], "relaxed_in": "r²SCAN", "starting_structure": "a calculated one from the Open Quantum Materials Database"}, "values": {"conductivity_W_per_m_K": null}, "ground_state": {"method": "r²SCAN", "program": "dft", "energy_above_hull_meV_per_atom": 26, "magnetic_order": "none"}, "notes_on_the_results": {"notes": ["The conductivity isn't settled, since in displacements as large as thermal motion's at 600 K the cubic forces are 31.0% of the harmonic ones, and we trust force constants of the lattice at rest only up to 30%. Its phonons' widths are on average 5.3% of their frequencies. The fitted force constants give no imaginary phonon.", "The solution itself came to 1.66 W/(m K), as a mean over directions. That and the figures below may be far off, and count as no values. In our tests, crystals that were too anharmonic mostly came out at 0.4 to 0.9 times their measured conductivities, but CuI at 4 times. The force constants were fitted to the forces in 170 randomly displaced supercells, with Born charges found by perturbation theory with r²SCAN.", "By direction, the solution came to 1.97 W/(m K) in the plane of a and b, and 1.02 along c.", "The heat capacity is 1.89 MJ/(m³ K). In displacements as large as classical thermal motion's, the cubic forces are 31% of the harmonic ones. The strongest bonds set that figure, which says little of a loosely held atom. Over all the modes, most of which carry little heat, the phonons' widths are on average 5.3% of their frequencies. Four-phonon collisions make 16% of the scattering of those that carry the heat.", "Half of the heat is carried by phonons below 49 cm⁻¹, and nine tenths below 141, in a spectrum that reaches 600 and whose widest gap runs from 392 to 511. Half is carried by free paths of over 9.6 nm, in modes that hold 1.5% of the heat capacity. Half is carried by phonons that are faster than 2.1 km/s, and half by those that live longer than 4.9 ps. These medians follow whichever modes still carry the heat, so more scattering can raise them.", "By frequency, in steps of 50 cm⁻¹ from zero, the shares of the heat are 51, 29, 11, 3, 1, 0 and 1%, with 5% above 350. By branch, counted from the lowest at each wavevector, the first 6 carry 19, 20, 23, 4, 6 and 4%, and the other 18 together 24%.", "These are the 8 modes with the largest shares of the heat on this mesh of 1,445 wavevectors, each with its number of equivalent wavevectors, its frequency, speed and lifetime, and their joint share: branch 3 at q = (1/17, 0, 0), ×6, 26 cm⁻¹, 4.6 km/s, 28 ps, 7.0%; branch 1 at q = (1/17, 0, 0), ×6, 14 cm⁻¹, 2.4 km/s, 52 ps, 3.5%; branch 3 at q = (0, 0, 1/5), ×2, 23 cm⁻¹, 4.0 km/s, 35 ps, 2.6%; branch 2 at q = (1/17, 0, 1/5), ×6, 19 cm⁻¹, 2.5 km/s, 33 ps, 2.1%; branch 3 at q = (1/17, 0, 1/5), ×6, 35 cm⁻¹, 4.3 km/s, 10 ps, 2.0%; branch 2 at q = (1/17, 0, 0), ×6, 14 cm⁻¹, 2.5 km/s, 26 ps, 2.0%; branch 3 at q = (0, 1/17, 1/5), ×6, 34 cm⁻¹, 4.1 km/s, 10.0 ps, 1.8%; branch 1 at q = (0, 1/17, 1/5), ×6, 19 cm⁻¹, 2.3 km/s, 30 ps, 1.7%. The modes nearest Γ also stand for the longer waves that the mesh misses, so their shares, and those of the lowest frequencies, depend on the mesh. The four-phonon rates are sampled at random, so the lifetime and share of a mode that is scattered mostly that way can be far off.", "It would be 21% higher without four-phonon scattering, the same with one isotope of each element, and 3% lower by relaxation times, which treat every collision as resisting the flow. Tunnelling between modes gives 10% of it, or 0.16 W/(m K), which is left out of the shares of the heat above. Our own correction for the longest sound waves, which phono3py's mesh samples poorly, gives 10% of the conductivity. In grains of 100 nm, whose walls scatter every phonon, it is 1.35 W/(m K), or 81% as much. That includes 0.16 W/(m K) of tunnelling, which was calculated again with the walls' scattering added to the modes' widths. Of the heat in those grains, tunnelling aside, half is carried below 59 cm⁻¹ and nine tenths below 159, and the lowest three branches carry 54%. With tunnelling, the conductivity within such a grain is 1.65 W/(m K) along a, 1.65 along b and 0.76 along c. Tunnelling isn't calculated again for the mean values without four-phonon scattering and with one isotope of each element, but is held at 0.16 W/(m K).", "By the fitted force constants, the lowest optical mode at Γ is 52 cm⁻¹, moving the atoms mostly perpendicular to c, with 35% of its kinetic energy on Zn (21% on Zn1 and 13% on Zn2), 30% on Sr (25% on Sr2) and 23% on Te; and the lowest mode of the waves that double the cell, at A, is 31 cm⁻¹, moving the atoms mostly perpendicular to c, with 44% of its kinetic energy on Te, 26% on Sr (25% on Sr1) and 25% on Zn (24% on Zn2). Under 40 cm⁻¹ the fit can be off by tens of cm⁻¹, and can hide a weak instability. A mode can be low because its atoms are heavy, so these shares needn't show which atom is held most loosely.", "At 600 K its phonons are strongly damped. Heat then also shifts their frequencies, which is left out, and can change the value by a third or more.", "A separate calculation of its harmonic spectrum, by frozen waves, found no imaginary mode at its own wavevectors."]}, "run_times": {"this_property": ["Drawing of randomly displaced supercells: 2 s on 4 vCPUs (AMD EPYC).", "r²SCAN single point, 90 runs: from 7 s (40 atoms, 8 k-points) to 22 s (40 atoms, 24 k-points) on 16 vCPUs, summing to 16 min.", "r²SCAN single point, 84 runs: from 12 s (24 atoms, 16 k-points) to 33 s (32 atoms, 12 k-points) on 4 vCPUs (AMD EPYC), summing to 31 min.", "r²SCAN DFPT permittivity and Born charges with their ground state (8 atoms, 144 k-points, 576-point k-mesh for the density and further k-points of its own for the field's response): 41 s on 16 vCPUs (AMD EPYC).", "phono3py and FourPhonon, phonon Boltzmann transport with three-phonon scattering and randomly sampled four-phonon processes, after a fit of force constants to given forces (8 atoms, 1,445 three-phonon q-points): 4.8 min on 16 vCPUs (AMD EPYC).", "Together these used 7.8 vCPU-hours."]}}